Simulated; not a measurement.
{"formula": "Sm2MnTiO6", "space_group": "P2_1/c", "property": "Bader charges", "method": {"name": "r²SCAN+U (U = 1.7 eV on Mn and 1.4 eV on Ti), with Bader's analysis of the density", "program": "our DFT code", "known_error": "In our tests on ten compounds of lanthanides with 4f in the core, our DFT code's charge on the lanthanide was 0.03 to 0.08 e higher than VASP's, and no other element's differed by more."}, "notes": ["A Bader charge is not an oxidation state: in a salt it's usually smaller, and in an alloy it also counts how the atoms share the space.", "Our own script averages the atoms' charges, and gives any maximum of the density on a bond between two like atoms of a non-metal or metalloid to those atoms.", "The remaining notes are on the crystal's structure and ground state.", "Sm is calculated as trivalent, with its 4f electrons held in the core, so their moment and levels are left out. Its PAW file is pslibrary's, regenerated with an added f projector that was set by agreement with VASP.", "Sm's empty 4f level may really lie below the conduction band, and narrow the gap.", "In our tests on oxides of divalent Mn or Ni, the gap in r²SCAN with a U was mostly too narrow, by up to 1.8 eV.", "r²SCAN+U can choose the wrong magnetic order, or give one to a crystal that really has none."], "values": {"mean_charges_e": {"Sm": 2.19, "Mn": 1.53, "Ti": 2.35, "O": -1.38}, "mean_basin_volumes_Å3": {"Sm": 14.9, "Mn": 9.2, "Ti": 6.7, "O": 12.7}}, "structure": {"cell": {"a": 5.429, "b": 5.737, "c": 9.486, "beta": 124.56}, "sites": [["Sm", "4e", 0.2307, 0.0645, 0.7482], ["Mn", "2a", 0, 0, 0], ["Ti", "2d", 0.5, 0, 0.5], ["O", "4e", 0.1539, 0.1846, 0.447], ["O", "4e", 0.2577, 0.7108, 0.4389], ["O", "4e", 0.3722, 0.0416, 0.2617]], "relaxed_in": "r²SCAN+U (U = 1.7 eV on Mn and 1.4 eV on Ti)", "starting_structure": "a measured one from the Crystallography Open Database"}, "ground_state": {"method": "r²SCAN+U", "program": "our DFT code", "energy_above_hull_meV_per_atom": 0, "magnetic_order_without_4f_moments": "antiferromagnetic"}, "run_times": {"this_property": ["Our DFT code, r²SCAN+U single point with Bader charges (40 atoms, 96 k-points, spin-polarised): 82 s on 16 vCPUs (AMD EPYC)."]}}